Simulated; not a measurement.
{"formula": "CsSbF6", "space_group": "R-3", "property": "point defect", "of": {"defect": "Ge on Sb's site"}, "method": {"name": "HSE06 supercell at one k-point, with the atoms held where r²SCAN left them after a search in PBEsol, and corrected for its size", "program": "VASP 6.6.1, with our DFT code for the band gap and the permittivities, and pydefect 0.10.1 for the correction", "known_error": "Only two deep acceptors' levels were checked, which were 0.06 and 0.13 eV deeper than measured; it binds localised holes less deeply than our study in r²SCAN, by up to 2 eV in the widest gaps."}, "notes": ["Charges from +1 to −1 were calculated, in a supercell of 48 atoms whose images lie 9.5 Å apart. There, at one mean-value k-point, away from Γ, VASP relaxed eleven defect structures with PBEsol, and then, with r²SCAN, the best at each charge that the defect held. A relaxation stops, often at its first step in the second functional, once it is predicted to gain under 4 meV more in the first or 8 meV in the second, and that gain is counted. One that runs out of steps may have up to 50 meV left. The size correction (after Kumagai and Oba) uses a static permittivity of 4.6 to 4.8 by axis.", "VASP then ran HSE06 on three of the defect's structures and on the perfect cell, with the atoms held. Those are the states that were stable in r²SCAN or might become so, and the hybrid hasn't tested any other charge. The valence-band top is the perfect cell's highest level, moved by r²SCAN's step from its k-point to the true top, and the gap of 7.9 eV is HSE06's by our DFT code. These values leave out spin–orbit coupling, which hardly changes the ground state's gap.", "No charge more negative than −1 was calculated, so any level at which this Ge takes electrons into its own s shell is missing. This Ge has no valence electron left to give once the defect's charge is −1, so at +1 the further holes are on the host's atoms. Only the nearest neighbours are listed, so longer bonds may be left out.", "The remaining notes are on the crystal's structure and ground state.", "The gap of a halide in r²SCAN is typically 25 to 35% too narrow, by our tests."], "caution": "Some of these results are doubtful; see the notes after them.", "structure": {"cell": {"a": 7.867, "c": 8.088}, "sites": [["Cs", "3a", 0, 0, 0], ["Sb", "3b", 0, 0, 0.5], ["F", "18f", 0.051, 0.2156, 0.6376]], "relaxed_in": "r²SCAN", "starting_structure": "a measured one from the Crystallography Open Database"}, "values": {"host_band_gap_eV": 7.85, "stable_charges": [1, 0, -1], "further_charges_may_be_stable": true, "transition_levels": [{"charges": "+1/0", "above_valence_band_eV": 1.59, "below_conduction_band_eV": 6.27}, {"charges": "0/-1", "above_valence_band_eV": 2.67, "below_conduction_band_eV": 5.18}]}, "ground_state": {"method": "r²SCAN", "program": "our DFT code", "energy_above_hull_meV_per_atom": 0, "magnetic_order": "none"}, "notes_on_the_results": {"notes": ["As the Fermi level rises through the gap, the defect's charge goes from +1 to 0, then −1. (+1/0) lies 1.59 eV above the valence-band top and 6.27 eV below the conduction-band bottom. (0/−1) lies 2.67 eV above the valence-band top and 5.18 eV below the conduction-band bottom.", "Counting from the valence-band top, the study from r²SCAN's energies, in the same gap, has (0/−1) at 4.31 eV. That study's energy at a charge of 0 isn't plain r²SCAN's, whose self-interaction tends to spread a carrier. The trapped hole's energy is taken from its orbital, as calculated in the same structure without that carrier.", "At a charge of −1, it has 6 F at 1.83 Å, where Sb had 6 F at 1.90 Å. At a charge of 0, with one unpaired electron and 97% of the atoms' spin on two F, it has 6 F at 1.77 to 1.93 Å, where Sb had 6 F at 1.90 Å. At a charge of +1, it has 4 F at 1.72 Å, where Sb had 6 F at 1.90 Å (of which 2 F are now 3.32 to 3.39 Å away), and lies 1.3 Å off the site, and one F atom has moved 1.5 Å off its site, and two F have formed a bond of 1.42 Å.", "At a charge of +1, HSE06 leaves a force of 1.1 eV/Å, net of any in the perfect cell, on an atom, so that state might gain up to some tenths of an eV by relaxing. With self-interaction taken out, the study in r²SCAN traps a hole 4.31 eV from the valence-band top, at a charge of 0. Methods can differ by half an eV or more on such a carrier, even on one structure.", "No starting structure put a second hole into the first one's distortion, so a state with two may lie lower than any here, which would deepen its level or add one.", "In the study in r²SCAN, the last hole at a charge of +1 is bound hardly more deeply, if at all, than one that traps itself in the perfect crystal, which gains 1.59 eV with its self-interaction avoided. So it may belong or pass to the host, and that charge may not be stable. HSE06 often makes so wide a gap too narrow, by a few tenths of an eV or, in the widest, by over 2 eV, so levels may lie further from one edge or both than is given, and one just inside the true gap may be missed."]}, "run_times": {"this_property": ["Our DFT code, r²SCAN single point (8 atoms, 81 k-points): 8 s on 4 vCPUs (Intel Xeon).", "Our DFT code, HSE06 single point with band energies (8 atoms, 54 k-points, bands at 1 k-point): 19 s on 16 vCPUs (AMD EPYC).", "Our DFT code, r²SCAN single point with band energies (8 atoms, 128 k-points, bands at 4 k-points): 13 s on 4 vCPUs (Intel Xeon).", "Our DFT code, r²SCAN DFPT Γ-point phonons, permittivity and Born charges with their ground state (8 atoms, 81 k-points, further k-points of its own for the field's response): 20 s on 16 vCPUs (AMD EPYC).", "pydefect, finite-size charge corrections, 20 runs: 2 to 3 s each on 4 vCPUs, summing to 42 s.", "Its runs, timed or not, include those on the perfect crystal, and the semilocal search for the defect's structures."]}}